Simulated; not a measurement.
{"formula": "Pb2O3", "space_group": "P2_1/c", "property": "the gap in a hybrid made for molecules, with unscreened exchange at long range", "method": {"name": "a long-range corrected hybrid, starting from the crystal as relaxed in r²SCAN", "program": "dft", "settings": {"hybrid": "LC-wPBE"}, "run_in": "LC-ωPBE", "as_run": ["The DFT code calculated the crystal as relaxed in r²SCAN, with no atom moved, in LC-ωPBE, which has no exact exchange at short range and 100% at long range, on PBE."], "in_general": "CAM-B3LYP (Yanai et al., 2004) and LC-ωPBE (Vydrov and Scuseria, 2006) lack a crystal's screening. Spin–orbit coupling and zero-point motion are left out. Allowing for those, in our tests CAM-B3LYP's gaps were 1 to 3 eV too wide in semiconductors and main-group oxides, and LC-ωPBE's 4 to 5, reaching 5 and 7 with partly filled d shells. CAM-B3LYP was within about 1 eV in alkali halides and alkaline-earth fluorides. The DFT code gives the levels and the moments. Our own scripts find the band edges, taking levels between the k-mesh's points from a like hybrid of shorter range.", "caveats": ["Spin–orbit coupling, which is left out, may narrow this gap. In our tests on 186 insulators with lead, pooled over methods from PBE and r²SCAN to hybrids and G₀W₀, it took 0.3 eV off the gap in the median, and up to 1.4."]}, "notes": ["The DFT code calculated the crystal as relaxed in r²SCAN, with no atom moved, in LC-ωPBE, which has no exact exchange at short range and 100% at long range, on PBE."], "structure": {"cell": {"a": 7.601, "b": 5.673, "c": 7.879, "beta": 113.02}, "sites": [["Pb", "4e", 0.0871, 0.2457, 0.1165], ["Pb", "4e", 0.3876, 0.7423, 0.8499], ["O", "4e", 0.0629, 0.0697, 0.3584], ["O", "4e", 0.1907, 0.5899, 0.551], ["O", "4e", 0.3677, 0.1272, 0.7621]], "relaxed_in": "r²SCAN", "starting_structure": "a calculated one from the Materials Project"}, "values": {"band_gap_by_LC-ωPBE_in_eV": 6.57}, "notes_on_the_results": {"notes": ["Band gap (LC-ωPBE): 6.57 eV, indirect, from a point near k = (0, 0.2, 0) to the zone-boundary point k = (0.5, 0, 0). The least direct gap is 6.82 eV, at the zone-boundary point k = (0.5, 0, 0). Spin–orbit coupling, which is left out, may narrow this gap. In our tests on 186 insulators with lead, pooled over methods from PBE and r²SCAN to hybrids and G₀W₀, it took 0.3 eV off the gap in the median, and up to 1.4. r²SCAN's own gap is 1.41 eV, and its least direct gap is 1.53 eV. Here k is in the reciprocal axes of the conventional cell."]}, "run_times": {"this_calculation": ["LC-ωPBE single point (20 atoms, 75 k-points): 5.6 min on 16 vCPUs (Intel Xeon).", "The DFT code, double-range-separated hybrid single point with band energies (20 atoms, 75 k-points, bands at 8 k-points): 5.2 min on 16 vCPUs (AMD EPYC).", "Together these used 2.9 vCPU-hours."]}}